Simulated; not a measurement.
{"formula": "Mn2Zn5", "space_group": "C2/c", "property": "electric field gradients and quadrupole couplings", "method": {"name": "r²SCAN", "program": "dft", "known_error": "In our tests on 74 crystals, none a known magnet or with a U, 83 quadrupole couplings lay typically 10% from the measured ones, but small ones can be far off, and in four salts with nearly degenerate d orbitals Fe's Mössbauer splittings were mostly 1.6 to 3 times too large."}, "notes": ["The gradients are for atoms at rest. Vzz is the tensor's principal value of largest size. A coupling is the size of eQVzz/h, for the isotope's tabulated quadrupole moment Q (Stone, IAEA, INDC(NDS)-0833, 2021). A site's number counts its element's sites in the structure's order.", "The gradients are those of the magnetic state, whose order, uneven filling of the orbitals or slight distortion can give a site a gradient or an asymmetry that the structure's symmetry forbids. Where it makes a site's atoms differ, the largest is given. An NQR line leaves out the hyperfine field of that order, which would split it.", "The remaining notes are on the crystal's structure and ground state.", "r²SCAN can give a metal moments that are too large, or that the real one lacks, and can choose the wrong order."], "caution": "Some of these results are doubtful; see the notes after them.", "values": {"sites": {"Mn": {"Vzz_1e21_V_per_m2": 1.42, "asymmetry": 0.36, "Vzz_axis": "at 86° to its shortest bond (to Zn)", "isotope": "55Mn", "quadrupole_coupling_size_MHz": 11.3, "highest_NQR_line_MHz": 3.31}, "Zn1": {"Vzz_1e21_V_per_m2": 3.83, "asymmetry": 0.76, "isotope": "67Zn", "quadrupole_coupling_size_MHz": 11.3, "highest_NQR_line_MHz": 3.11}, "Zn2": {"Vzz_1e21_V_per_m2": -1.56, "asymmetry": 0.51, "isotope": "67Zn", "quadrupole_coupling_size_MHz": 4.61, "highest_NQR_line_MHz": 1.32}, "Zn3": {"Vzz_1e21_V_per_m2": 2.23, "asymmetry": 0.33, "isotope": "67Zn", "quadrupole_coupling_size_MHz": 6.58, "highest_NQR_line_MHz": 1.93}}}, "structure": {"cell": {"a": 12.16, "b": 4.64, "c": 7.032, "beta": 94.1}, "sites": [["Mn", "8f", 0.0721, 0.1706, 0.1088], ["Zn", "4e", 0, 0.6741, 0.25], ["Zn", "8f", 0.1417, 0.3296, 0.4629], ["Zn", "8f", 0.2144, 0.1711, 0.8258]], "relaxed_in": "r²SCAN", "starting_structure": "a calculated one from the Alexandria database"}, "ground_state": {"method": "r²SCAN", "program": "dft", "energy_above_hull_meV_per_atom": 41, "magnetic_order": "antiferromagnetic"}, "notes_on_the_results": {"notes": ["At Mn, a coarser mesh of k-points changes the gradient by 6%.", "By Löwdin's projections, Mn's d orbitals hold 5.81 electrons, and dxy + dx²−y² − (dxz + dyz)/2 − dz² is +0.03, with z along the axis of Vzz. These counts move charge from anions to cations, so they compare only between sites with like neighbours, and to about 0.03 electron. A positive imbalance makes Vzz more positive, but uneven p orbitals, which aren't counted, often outweigh it.", "At Zn1, Zn2 and Zn3, a coarser mesh of k-points may change the gradient by up to a quarter, or by 0.04 × 10²¹ V/m² where it is small."]}, "run_times": {"this_property": ["r²SCAN single point with electric field gradients, 2 runs (28 atoms, spin-polarised): 46 s (140 k-points) and 82 s (288 k-points) on 16 vCPUs (AMD EPYC).", "r²SCAN single point (28 atoms, 224 k-points, spin-polarised): 93 s on 16 vCPUs (AMD EPYC).", "Together these used 59 vCPU-minutes."]}}